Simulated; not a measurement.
{"formula": "MgAl2O4", "space_group": "Fd-3m", "property": "a dopant's or impurity's charge states, levels and formation energy", "of": {"defect": "Y on Mg's site"}, "series": ["Guests on Mg's site in MgAl2O4 (Fd-3m)", "Y on Mg's site in different crystals"], "results": {"r²SCAN": {"method": {"name": "r²SCAN supercell at one k-point, searched from several starting structures in PBEsol, corrected for its size, and set against HSE06's band edges, with the energies of the states that are stable or nearly so from a larger supercell of 182 atoms", "program": "VASP 6.6.1 for the supercells and the alignment of the band edges, and our DFT code for the host's permittivities, gap in HSE06 and competing phases, with our own scripts for the search, the relaxations and the size correction", "known_error": "As it's run here, 16 levels of single donors were 0.12 eV from measured ones on average, or 39% of their mean depth. It gave no value for 4 more, which may be the harder ones. The tests of the method as it's run here weren't blind: the calculation, and our rules for which values count, were refined after results on those cases had been seen, though nothing was fitted to them. With earlier builds and no larger supercell, a blind test missed our pass mark on 20 donors, whose depths were 0.15 eV from measured ones on average (75% of the mean depth). Formation energies were checked only for 8 interstitial 3d metals in Si, and were 0.43 eV (16%) from measured ones on average, and mostly too low.", "formation_energies": "They are VASP's, all lowered by 0.06 eV, which is our DFT code's difference from it on single points at a charge of +1, each with its own elements. That is because VASP's PAW files here are lighter."}, "values": {"host_band_gap_in_HSE06_eV": 7.18, "stable_charges": [1, 0], "further_charges_may_be_stable": true, "transition_levels": [{"charges": "+1/0", "rests_on": "the carrier's orbital in the distorted cell without it, which avoids self-interaction", "above_valence_band_eV": 6.86, "below_conduction_band_eV": 0.32, "kind": "electron localised at the defect"}], "formation_energy_with_fermi_level_at_valence_band_top_eV": {"+1": -3.02, "0": 3.84, "-1": 11.72}, "formation_energy_with_fermi_level_in_mid_gap_eV": 0.57, "growth_for_these_energies": {"favours_the_defect": "most", "chemical_potentials_from_elements_at_0_K_eV": {"Y": -1.83, "Mg": -0.74}, "in_equilibrium_with": ["solid YAl₃ from the Materials Project", "solid Al₂O₃ from the Materials Project", "solid Y₃Al₅O₁₂ from the Materials Project"]}, "unpaired_electrons": {"+1": 0, "0": 1}, "capture_of_a_carrier": {"charge_before": 0, "captures": "hole", "zero_phonon_line_eV": 6.86, "relaxation_energy_eV": 1.04, "mean_phonon_energy_meV": 86, "huang_rhys_factor": 12.2, "classical_barrier_to_nonradiative_capture_eV": 8.1, "emission_peak_if_radiative_eV": 5.82, "emission_width_at_300_K_eV": 0.73}}, "bader_charges": {"method": "Bader's partition of r²SCAN's density in our DFT code, on VASP's structures and spins, in units of e. They are usually much smaller than formal charges.", "by_the_cell's_charge": {"+1": {"guest": 2.2, "atom_that_it_replaces": 1.75, "nearest_neighbours": [{"element": "O", "count": 4, "mean_charge": -1.65, "in_the_perfect_crystal": -1.73}]}}}, "second_code": {"method": "Our DFT code repeated the stable states in r²SCAN as single points on VASP's structures and spins, with its own PAW files and its own energies of the elements. It then searched each for a lower electronic state, with the spin free and the atoms held. The structures, the band edges, any change in a larger supercell and any hydrogen-like estimate are taken from the first calculation, so those aren't checked. For a localised carrier only the closed shell at its structure was repeated, since its energy is taken from that.", "levels_above_valence_band": {"(+1/0)": {"VASP_eV": 6.86, "dft_eV": 6.86, "difference_as_percent_of_the_gap": 0.0}}, "formation_energy_from_the_elements_in_mid_gap": {"VASP_eV": -0.45, "dft_eV": -0.52, "difference_as_percent": -14.2}, "search_by_charge": {"+1": "It found no state more than 0.05 eV lower."}}}, "HSE06": {"method": {"name": "HSE06 supercell at one k-point, with the atoms relaxed from where r²SCAN left them after a search in PBEsol, and corrected for its size, with r²SCAN's changes of energy in a larger supercell of 182 atoms", "program": "Our DFT code, after the semilocal runs in VASP 6.6.1, with our own scripts for the search, the relaxations and the size correction", "known_error": "As it's run here, 19 levels of single donors were 0.10 eV from measured ones on average, or 32% of their mean depth. It gave no value for 1 more, which may be the harder ones. The tests of the method as it's run here weren't blind: the calculation, and our rules for which values count, were refined after results on those cases had been seen, though nothing was fitted to them. With an earlier build of VASP, no larger supercell and the atoms held, a blind test missed our pass mark on 20 donors, whose depths were 0.13 eV from measured ones on average (59% of the mean depth)."}, "values": {"host_band_gap_eV": 7.18, "stable_charges": [1, 0], "further_charges_may_be_stable": true, "transition_levels": [{"charges": "+1/0", "above_valence_band_eV": null, "below_conduction_band_eV": null}]}}, "DD-RSH-CAM": {"method": {"name": "DD-RSH-CAM supercell at one k-point, with the atoms relaxed from where r²SCAN left them after a search in PBEsol, and corrected for its size, with r²SCAN's changes of energy in a larger supercell of 182 atoms", "program": "Our DFT code, after the semilocal runs in VASP 6.6.1, with our own scripts for the search, the relaxations and the size correction", "known_error": "As it's run here, 20 levels of single donors were 0.15 eV from measured ones on average, or 50% of their mean depth, and mostly too deep. The tests of the method as it's run here weren't blind: the calculation, and our rules for which values count, were refined after results on those cases had been seen, though nothing was fitted to them. With an earlier build of VASP, no larger supercell and the atoms held, a blind test missed our pass mark on 17 donors, whose depths were 0.19 eV from measured ones on average (79% of the mean depth)."}, "values": {"host_band_gap_eV": 9.23, "stable_charges": [1, -1], "further_charges_may_be_stable": true, "transition_levels": [{"charges": "+1/-1", "above_valence_band_eV": 8.75, "below_conduction_band_eV": 0.49}]}}}, "agreement": "The functionals r²SCAN, HSE06 and DD-RSH-CAM agree that this defect can turn positive (a donor level), but not on whether it can also turn negative (an acceptor level): in r²SCAN and HSE06 it is stable at a charge of +1 and 0; in DD-RSH-CAM at +1 and −1. A level counts here however deep it is, and needn't dope the crystal. Further charges may be stable in each. No level has a value in two of them. Levels that aren't settled in HSE06 are left out of this comparison, and may differ more. These results aren't independent: the hybrids start from r²SCAN's structures and spins, or from each other's, and try no other charge, and r²SCAN takes HSE06's band edges.", "formation_energy_from_the_elements_in_mid_gap": {"about": "The guest comes from its element at 0 K, and any atom that it replaces returns to its own, so no compound limits their chemical potentials. The Fermi level is in the middle of HSE06's gap, and each method has its own lowest charge there. The elements have r²SCAN's structures and magnetic orders in each method, but for weak moments and moves worth under 0.05 eV, and any change that r²SCAN found in a larger supercell is added in each. Unless it's noted otherwise, the r²SCAN and rev-vdW-DF2 values are VASP's, shifted by our DFT code's difference from it on single points in r²SCAN. The HSE06 value comes from the same code and supercells as its levels, with no dispersion forces. The rev-vdW-DF2 value comes from single points in VASP on r²SCAN's structures and spins, at each charge within 0.5 eV of the lowest in r²SCAN. HSE06's and rev-vdW-DF2's formation energies haven't been checked against measurements. HSE06's value rests on elemental Y, and a hybrid is poorly suited to a metal with partly filled d bands.", "r²SCAN": {"program": "VASP, shifted towards our DFT code", "charge": 1, "energy_eV": -0.52}, "HSE06": {"program": "our DFT code", "charge": 1, "energy_eV": -0.6, "by_charge_with_fermi_level_at_valence_band_top_eV": {"+1": -4.19}}, "rev-vdW-DF2": {"program": "VASP, shifted towards our DFT code", "charge": 1, "energy_eV": -0.32}, "agreement": {"on_the_sign": "they agree", "spread_eV": 0.28, "spread_as_percent_of_the_mean_size": 58}}, "explaining_quantities": {"about": "These are for the first supercell, and the charges that came out stable, except those whose energy is only an estimate. Each functional relaxes from the last one's structure, and stops once it's predicted to gain under 8 meV more (16 in r²SCAN, after its first step), so distances may be a few hundredths of an Å off its own minimum, or still the last one's. One k-point can split bonds that should be equal, by as much as 6% for a soft centre in a narrow gap, and so a splitting of that size doesn't show a real distortion. A guest's move off its site may be false too. Orbitals are Kohn–Sham ones at the supercell's one k-point, which misses the band edges, and count from that functional's own valence-band top with no correction for the cell's charge, so they aren't transition levels. The nearest atoms needn't all be bonded.", "host_band_edges_on_r²SCAN's_structure_with_the_mean_potentials_aligned": {"r²SCAN": {"valence_band_top_eV": 0.0, "conduction_band_bottom_eV": 6.2}, "HSE06": {"valence_band_top_eV": -0.86, "conduction_band_bottom_eV": 6.32}}, "host_static_permittivity_in_r²SCAN_principal_values": [8.0, 8.0, 8.0], "r²SCAN": {"moments_and_shares": "within VASP's atomic spheres", "nearest_atoms_of_the_replaced_atom_Å": {"O": [1.94, 1.94, 1.94, 1.94]}, "by_charge": {"+1": {"nearest_atoms_Å": {"O": [2.07, 2.07, 2.08, 2.08]}, "guest_off_its_site_Å": 0.01, "largest_move_of_a_host_atom_Å": 0.14, "the_cell's_moment_μB": 0, "highest_filled_orbital": {"eV": -0.06, "percent_on_the_guest": 0}, "lowest_empty_orbital": {"eV": 6.89, "percent_on_the_guest": 6}}, "0": {"nearest_atoms_Å": {"O": [2.1, 2.12, 2.13, 2.14]}, "guest_off_its_site_Å": 0.04, "largest_move_of_a_host_atom_Å": 0.22, "percent_of_the_trapped_carrier_on_the_guest": 78}}}, "HSE06": {"moments_and_shares": "Hirshfeld's and Voronoi's, in our DFT code", "nearest_atoms_of_the_replaced_atom_Å": {"O": [1.94, 1.94, 1.94, 1.94]}, "by_charge": {"+1": {"nearest_atoms_Å": {"O": [2.06, 2.06, 2.06, 2.07]}, "guest_off_its_site_Å": 0.01, "largest_move_of_a_host_atom_Å": 0.12, "the_cell's_moment_μB": 0, "highest_filled_orbital": {"eV": -0.07, "percent_on_the_guest": 0}, "lowest_empty_orbital": {"eV": 7.89, "percent_on_the_guest": 2}}}}, "DD-RSH-CAM": {"moments_and_shares": "Hirshfeld's and Voronoi's, in our DFT code", "nearest_atoms_of_the_replaced_atom_Å": {"O": [1.95, 1.95, 1.95, 1.95]}, "by_charge": {"+1": {"nearest_atoms_Å": {"O": [2.06, 2.06, 2.07, 2.07]}, "guest_off_its_site_Å": 0.0, "largest_move_of_a_host_atom_Å": 0.12, "the_cell's_moment_μB": 0, "highest_filled_orbital": {"eV": -0.08, "percent_on_the_guest": 0}, "lowest_empty_orbital": {"eV": 10.0, "percent_on_the_guest": 3}}, "-1": {"nearest_atoms_Å": {"O": [2.07, 2.13, 2.14, 2.14]}, "guest_off_its_site_Å": 0.13, "largest_move_of_a_host_atom_Å": 1.1, "the_cell's_moment_μB": 0, "highest_filled_orbital": {"eV": 6.16, "percent_on_the_guest": 19}, "lowest_empty_orbital": {"eV": 10.11, "percent_on_the_guest": 9}}}}}, "structure": {"host": {"relaxed_in": "r²SCAN", "relaxed_by": "our DFT code", "origin_choice": 2, "cell": {"a": 8.085}, "sites": [["Mg", "8a", 0.125, 0.125, 0.125], ["Al", "16d", 0.5, 0.5, 0.5], ["O", "32e", 0.2636, 0.2636, 0.2636]], "starting_structure": "a measured one from the Crystallography Open Database"}, "defect_in_r²SCAN": {"supercell_vectors_Å": [[-8.085, -4.042, 4.042], [-4.042, 4.042, 8.085], [-4.042, 8.085, -4.042]], "the_16_nearest_atoms_from_the_guest_by_charge_Å": {"+1": [["O", 1.2, -1.19, -1.2], ["O", -1.2, -1.19, 1.2], ["O", 1.2, 1.2, 1.2], ["O", -1.2, 1.21, -1.2], ["O", 0.89, -3.11, 0.89], ["O", -0.89, -3.11, -0.89], ["O", -0.89, 0.89, 3.12], ["O", 3.12, 0.89, -0.89], ["O", -3.12, -0.88, -0.9], ["O", -0.89, -0.88, -3.13], ["O", 3.13, -0.89, 0.9], ["O", 0.9, -0.89, 3.13], ["O", -3.13, 0.9, 0.89], ["O", -0.89, 3.13, 0.89], ["O", 0.89, 0.9, -3.13], ["O", 0.9, 3.13, -0.89]], "0": [["O", 1.21, 1.26, 1.17], ["O", 1.23, -1.26, -1.17], ["O", -1.31, 1.26, -1.13], ["O", -1.3, -1.23, 1.16], ["O", 3.09, 0.88, -0.88], ["Al", 0.99, -1.02, -3.03], ["Al", -1.06, 1.03, -3.01], ["Al", 0.99, 1.03, 3.04], ["O", 3.1, -0.89, 0.91], ["O", 0.85, -3.12, 0.9], ["Al", -1.07, -1.02, 3.03], ["O", 0.86, -0.9, 3.13], ["O", -0.93, 0.9, 3.12], ["O", -0.93, -3.12, -0.89], ["O", -0.94, -0.89, -3.12], ["O", 0.85, 3.15, -0.89]]}}}, "notes": {"on all the methods": ["Charges from +1 to −1 were calculated, in a supercell of 84 atoms whose images lie 9.9 Å apart. There, at one mean-value k-point, away from Γ, VASP relaxed 16 defect structures with PBEsol, and then, with r²SCAN, the best at each charge that the defect held. A relaxation stops, often at its first step in the second functional, once it is predicted to gain under 4 meV more in the first or 8 meV in the second (16 after its first step), and that gain is counted. One that runs out of steps may have up to 50 meV left. The size correction (after Kumagai and Oba) uses a static permittivity of 8.0. Of the structures in PBEsol, 4 began from random distortions, at a charge of +1. Where PBEsol left other forms near the best there, the lowest few were relaxed in r²SCAN too. Last, two in PBEsol began from the best structure of a nearby charge. That stage found no clearly lower state that is counted.", "At a charge of −1 the extra electrons spread widely from each of the search's usual starting structures that settled in PBEsol, whose conduction band lies too low. So three distorted starting structures were relaxed again at a k-point where that band lies 0.95 eV higher. The lowest structure that kept those electrons localised was relaxed in r²SCAN at the usual k-point, and kept them there too.", "Only the nearest neighbours are listed, so longer bonds may be left out.", "Every value leaves out spin–orbit coupling, which in r²SCAN hardly changes the host's gap.", "The host was relaxed with its symmetry kept. On a coarser k-mesh that both codes took, VASP's gap with the supercell's PAW files differs from our DFT code's in HSE06 by −0.018 eV (−0.3%), and in DD-RSH-CAM by −0.079 eV (−0.9%). The conduction-band bottom is set by our DFT code's gap, so depths below it from VASP's cells would change by as much against VASP's own.", "DD-RSH-CAM's share of exact exchange comes from the electronic permittivity in r²SCAN, and wasn't made self-consistent. Fitted to the screening in the random-phase approximation on r²SCAN's bands, its inverse range is 1.50 Å⁻¹.", "The search can still miss a lower structure. In 91 settled defects of a random sample, twelve further random starting structures at each charge that they held lowered the least energy at some Fermi level by over 0.1 eV in 11, in r²SCAN's first supercell. The median of those falls was 0.4 eV (17% of the gap), and the largest 1.9 eV. Counting unstable charges too, 27 of 424 states fell by over 0.1 eV. This record's values include no such further random structures.", "To scale any error here, 0.1 eV is 1.4% of this crystal's gap in HSE06. The tests and other runs of ours that the methods' notes cite mostly used earlier builds of the programs."], "on r²SCAN": ["Aligned by the mean electrostatic potential, HSE06's valence-band top lies 0.86 eV below r²SCAN's, and its conduction-band bottom 0.11 eV above r²SCAN's, whose gap is 6.20 eV with the supercell's settings. Unless it is said below, a deep level stays put while those edges move, so its depth changes by that edge's shift.", "With r²SCAN, VASP also relaxed the states that are stable or nearly so in a larger supercell, of 182 atoms whose images lie 12.8 Å apart, and corrected them likewise. That changed their energies by −0.01 eV at +1 and −0.07 eV at 0 with the electron trapped. The results include those changes, while the structures and the relaxation that follows a capture are the first cell's. Any other charge takes the change of the nearest one that was repeated without a trapped carrier. Counting from the valence-band top, the first cell alone gave (+1/0) at 6.92 eV.", "At the level (+1/0) the electron is localised on a single Y (one with 4 O neighbours). Its energy is taken from the orbital that it fills, in the distorted cell with that orbital empty, since r²SCAN would spread it out, and moves with the conduction-band bottom from r²SCAN to HSE06. It isn't known whether the defect can turn negative, since no starting structure put a second electron into the first one's distortion.", "At a charge of +1, it has 4 O at 2.07 Å, where Mg had 4 O at 1.94 Å. At a charge of 0 the defect has the localised electron. 78% of its orbital is on one Y. The Y's 4 bonds to O, of 2.07 Å, lengthen by between 0.03 and 0.06 Å.", "At a charge of −1 it or the atoms near it can rearrange, but the best such structure that was found misses being stable by 0.69 eV where it comes nearest: it has 4 O at 2.08 to 2.15 Å, where Mg had 4 O at 1.94 Å, and one O atom has moved 1.1 Å off its site.", "At a charge of 0 the defect can capture a hole from the valence-band top, which frees 6.86 eV. The atoms then move, by 1.4 amu^½ Å in mass-weighted distance, and give 1.04 eV to phonons, so the emission peaks at 5.82 eV. Of that relaxation, 0.46 eV is the correction for the cell's size, mostly for the ions' polarisation beyond it. The motion and its forces are only those within the cell. By the forces that set off that motion, the phonons' mean energy is 86 meV, and so the Huang–Rhys factor is 12. That makes the band 0.70 eV wide at half its height in the cold, and 0.73 eV at 300 K. The two states' parabolas cross 8.1 eV up, which is the classical barrier to capture without light. Any error in HSE06's gap passes into these energies. Stiff modes rule the phonons' mean energy, so the Huang–Rhys factor is a lower bound. The hole is taken from its band's edge, though by this method it first traps itself in this crystal, by 0.67 eV, which would lower the zero-phonon line by as much. In our tests of an earlier version of this method in GaN, emission peaks were 0.15 to 0.9 eV too low, or 4 to 26% of its gap.", "O₂ is taken as no richer than at 1000 K and 1 bar, and all else is at 0 K. With the Fermi level less than 3.02 eV above the valence-band top its energy is below zero, so it would form until it had pushed the Fermi level back.", "Where Y has a partly filled d shell, its levels are less sure, since r²SCAN misplaces such a shell. HSE06 often makes so wide a gap too narrow, by a few tenths of an eV or, in the widest, by over 2 eV, so levels may lie further from one edge or both than is given, and one just inside the true gap may be missed. The edges' error also passes into the formation energies of charged states, and of those with a shallow or localised carrier.", "The chemical potentials rest on energies at 0 K in r²SCAN, by our DFT code, of the elements, the host and any competing phases, each relaxed within its symmetry and searched for lower magnetic states in small cells. Those phases were picked from lists of known and predicted crystals by earlier calculations and learned potentials' estimates, so one may have been missed. Unmeasured cells that seem to be only the host with a little of the guest weren't counted."], "on HSE06": ["Our DFT code then relaxed the perfect cell and three of the defect's structures in HSE06, on the same lattice. The perfect cell's atoms hardly moved. The valence-band top and the gap of 7.18 eV are HSE06's by our DFT code for the crystal's own cell, whose atoms were relaxed likewise, but on a k-mesh and with its symmetry kept. That hardly changed the gap.", "At each structure's end our DFT code searched for a lower electronic state, with the net spin free. The atoms were held in that search, so it can miss a state that is lower only once they have moved. For the states that count it found none more than 0.03 eV lower.", "With r²SCAN, VASP also relaxed the states that are stable or nearly so in a larger supercell, of 182 atoms whose images lie 12.8 Å apart, and corrected them likewise. That changed their energies by −0.01 eV at +1 and −0.07 eV at 0. HSE06 wasn't run in that cell, and its energies at those charges are given the same changes. Any other charge takes the change of the nearest one that was repeated without a trapped carrier. Where its own electron is spread and not trapped, that state takes the change of the one without it.", "As the Fermi level rises through the gap, the defect's charge goes from +1 to 0. (+1/0) isn't settled: at a charge of 0, the study in r²SCAN, with self-interaction taken out, traps its electron, and the hybrid binds it less than that study does, and by under 0.6 eV if at all, starting from a structure from that study. It isn't known whether the defect can turn negative.", "Counting from the valence-band top, the study from r²SCAN's energies, in the same gap, has (+1/0) at 6.86 eV. That study's energy at a charge of 0 isn't plain r²SCAN's, whose self-interaction tends to spread a carrier. The trapped electron's energy is taken from its orbital, as calculated in the same structure without that carrier.", "At a charge of +1, it has 4 O at 2.06 Å, where Mg had 4 O at 1.94 Å.", "At a charge of −1 it can rearrange, but the best such structure that was found misses being stable by 0.21 eV where it comes nearest: it has 4 O at 2.07 to 2.13 Å, where Mg had 4 O at 1.94 Å, and one O atom has moved 1.1 Å off its site.", "The defect's own relaxation in HSE06 gained 0.01 eV at +1 and 0.02 eV at −1. With self-interaction taken out, the study in r²SCAN traps an electron 0.32 eV from the conduction-band bottom, at a charge of 0. Methods can differ by half an eV or more on such a carrier, even on one structure.", "These further numbers aren't settled. A state at a charge of 0 isn't counted, since a carrier is bound less than in r²SCAN with its self-interaction taken out. If it is counted, then by HSE06's own states, at +1, 0 and −1, (+1/0) lies 0.24 eV inside the conduction band.", "No starting structure put a second electron into the first one's distortion, so a state with two may lie lower than any here, which would deepen its level or add one.", "HSE06 often makes so wide a gap too narrow, by a few tenths of an eV or, in the widest, by over 2 eV, so levels may lie further from one edge or both than is given, and one just inside the true gap may be missed."], "on DD-RSH-CAM": ["Our DFT code then relaxed the perfect cell and three of the defect's structures in DD-RSH-CAM, on the same lattice. The perfect cell's atoms moved by up to 0.01 Å, which gained 0.05 eV, and the defect's structures were given the same moves beforehand. The valence-band top and the gap of 9.24 eV are DD-RSH-CAM's by our DFT code for the crystal's own cell, whose atoms were relaxed likewise, but on a k-mesh and with its symmetry kept. That narrowed the gap by 0.02 eV. DD-RSH-CAM's share of exact exchange falls from 100% at short range to 34% at long range, which is the inverse of the crystal's electronic permittivity, and is half way between at 0.3 Å.", "At each structure's end our DFT code searched for a lower electronic state, with the net spin free. The atoms were held in that search, so it can miss a state that is lower only once they have moved. For the states that count it found none more than 0.03 eV lower.", "With r²SCAN, VASP also relaxed the states that are stable or nearly so in a larger supercell, of 182 atoms whose images lie 12.8 Å apart, and corrected them likewise. That changed their energies by −0.01 eV at +1 and −0.07 eV at 0. DD-RSH-CAM wasn't run in that cell, and its energies at those charges are given the same changes. Any other charge takes the change of the nearest one that was repeated without a trapped carrier. Where its own electron is spread and not trapped, that state takes the change of the one without it.", "As the Fermi level rises through the gap, the defect's charge goes from +1 to −1. (+1/−1) lies 8.75 eV above the valence-band top and 0.49 eV below the conduction-band bottom. It takes more than one electron at once (negative U), and there the charge 0 lies 0.16 eV higher.", "Counting from the valence-band top, the study from r²SCAN's energies, in HSE06's gap of 7.2 eV, has (+1/0) at 6.86 eV. That puts (+1/0) 0.32 eV below HSE06's conduction-band bottom. That study's energy at a charge of 0 isn't plain r²SCAN's, whose self-interaction tends to spread a carrier. The trapped electron's energy is taken from its orbital, as calculated in the same structure without that carrier.", "At a charge of +1, it has 4 O at 2.07 Å, where Mg had 4 O at 1.95 Å. At a charge of −1, it has 4 O at 2.07 to 2.14 Å, where Mg had 4 O at 1.95 Å, and one O atom has moved 1.1 Å off its site.", "The defect's own relaxation in DD-RSH-CAM gained 0.02 eV at +1, 0.27 eV at 0 and 0.03 eV at −1. With self-interaction taken out, the study in r²SCAN traps an electron 0.32 eV from the conduction-band bottom, at a charge of 0. Methods can differ by half an eV or more on such a carrier, even on one structure.", "The following capture's numbers are only for information, and aren't settled, since one of its two states isn't counted as stable. At a charge of −1 the defect can capture a hole from the valence-band top, which frees 8.58 eV. The atoms then move, by 5.8 amu^½ Å in mass-weighted distance, and give 1.75 eV to phonons, so the emission peaks at 6.83 eV. Of that relaxation, 0.42 eV is the correction for the cell's size, mostly for the ions' polarisation beyond it. The motion and its forces are only those within the cell. Any error in DD-RSH-CAM's gap passes into these energies. So this capture's relaxation may include a step from one well to another, which one pair of parabolas doesn't describe, and no phonon energy, Huang–Rhys factor, barrier or width is given. This capture is at the level (0/−1), 8.58 eV above the valence-band top and 0.65 eV below the conduction-band bottom. That isn't among the levels above, since the state at a charge of 0 misses being stable by 0.16 eV where it comes nearest. In that state, with one unpaired electron and 49% of the atoms' spin on one Y and one Mg, it has 4 O at 2.05 to 2.19 Å, where Mg had 4 O at 1.95 Å.", "No starting structure put a second electron into the first one's distortion, so a state with two may lie lower than any here, which would deepen its level or add one.", "In our tests on oxides of Zn, Cd or main-group metals, DD-RSH-CAM's gap was usually wider than the measured one, in nine of them by 0.7 eV on average. So this gap may be too wide, and levels may lie nearer one edge or both than is given.", "This Y has its usual valence at a charge of +1, so at −1 the last electrons may be trapped on the host's atoms beside it."]}, "run_times": ["HSE06 single point, with a search for lower states, in our DFT code (84 atoms): 163 s on 8 vCPUs (AMD EPYC).", "HSE06 relaxation, with a search for lower states, in our DFT code, 4 runs (84 atoms): 75 to 1,054 s each on 8 vCPUs (AMD EPYC, Intel Xeon).", "HSE06 band edges of the host in our DFT code (14 atoms): 12 s on 16 vCPUs (AMD EPYC).", "HSE06 relaxation of the host's own cell in our DFT code (14 atoms): 20 s on 8 vCPUs (AMD EPYC).", "HSE06 band edges of the host in our DFT code (14 atoms): 80 s on 8 vCPUs (Intel Xeon).", "DD-RSH-CAM single point, with a search for lower states, in our DFT code, 2 runs (84 atoms): 335 to 917 s each on 8 vCPUs (AMD EPYC, Intel Xeon).", "DD-RSH-CAM relaxation, with a search for lower states, in our DFT code, 4 runs (84 atoms): 305 to 3,938 s each on 8 vCPUs (AMD EPYC, Intel Xeon).", "DD-RSH-CAM band edges of the host in our DFT code (14 atoms): 18 s on 16 vCPUs (AMD EPYC).", "DD-RSH-CAM relaxation of the host's own cell in our DFT code (14 atoms): 108 s on 8 vCPUs (Intel Xeon).", "DD-RSH-CAM band edges of the host in our DFT code (14 atoms): 52 s on 8 vCPUs (AMD EPYC).", "HSE06 single point of a reference in our DFT code, 2 runs (2 atoms): 24 to 32 s each on 8 vCPUs (AMD EPYC).", "r²SCAN single point, with a search for lower states, in our DFT code, 3 runs (84 atoms): 29 to 41 s each on 8 vCPUs (AMD EPYC).", "r²SCAN single point of a reference in our DFT code, 2 runs (2 atoms): 4 to 11 s each on 8 vCPUs (AMD EPYC, Intel Xeon)."]}